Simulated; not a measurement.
{"formula": "NaPbVF6", "space_group": "P-31c", "property": "relaxed structure and formation energy", "method": {"name": "r²SCAN+U (U = 1 eV on V)", "program": "dft", "known_error": "On oxides and halides with a U in our tests, it missed measured formation enthalpies by 0.03 eV per atom and volumes by 1% on average. Its competing phases and elements may have used any of our builds. Put on one zero, their energies agreed within 0.13 meV per atom in nine of ten, but about one magnetic run in fifty ended in another state."}, "notes": ["A learned potential took the relaxation's first steps, and DFT finished it. No distortion of lower symmetry was looked for, except any that an order of spins or orbitals brings, so the crystal may be unstable against one.", "The values with spin–orbit coupling rest on a further run, with no atom moved and the spins started along c. All the others leave it out. In our tests on four compounds of Pb, formation energies lay 0.12 eV per atom below measured enthalpies on average without the coupling, and 0.03 below with it.", "The hull is built from a list of measured and predicted phases of these elements, in the same method. Most of those were relaxed by a learned potential and then loosely by DFT, which in a few left the potential's cell as it was.", "The energies of the metals with a U, and of O₂, F₂ and Cl₂, each have a shift that is fitted to measured formation enthalpies.", "In our tests on fluorides of Cr and Co, the method favoured the metal's higher valence by about 0.2 eV per metal atom, which bears on the energy above the hull.", "The formation energy is relative to bcc Na, fcc Pb, V's fitted energy and F₂'s fitted energy.", "In our tests on five chlorides and bromides, the gap in r²SCAN with a U was up to 1.5 eV too narrow. We have tested no fluoride, whose gap may be several eV too narrow.", "r²SCAN+U can choose the wrong magnetic order, or give one to a crystal that really has none."], "caution": "Some of these results are doubtful; see the notes after them.", "values": {"formation_energy_eV_per_atom": -2.962, "energy_above_hull_meV_per_atom": 14, "band_gap_eV": 1.79, "gap_is_direct": false, "least_direct_gap_eV": 1.82, "density_g_per_cm3": 4.81, "volume_Å3_per_atom": 15.16, "magnetic_order": "ferromagnetic", "kind_of_order_is_decided_in_this_method": false, "net_moment_μB_per_formula_unit": 2.0, "formation_energy_with_spin_orbit_eV_per_atom": -2.918, "band_gap_with_spin_orbit_eV": 1.77, "dimensions_of_bonding": 3, "is_polar": false, "nearest_neighbours_Å": {"V–F": 1.95, "Na–F": 2.26, "Pb–F": 2.48}, "neighbours": {"Na": "6 F at 2.26 Å [NaF₆ octahedron, angles 73 to 99°]", "Pb": "6 F at 2.48 Å [PbF₆ octahedron]", "V": "6 F at 1.95 Å [VF₆ octahedron]", "F": "1 V at 1.95 Å, 1 Na at 2.26 Å and 1 Pb at 2.48 Å"}, "shortest_distances_of_other_pairs_Å": {"Na–V": 3.23}, "lowest_mixture_of_other_formulas": [{"formula": "Pb5V3F19", "space_group": "Cm", "share_of_atoms": 0.6, "formation_energy_eV_per_atom": -2.87, "structure_is_from": "the Materials Project"}, {"formula": "Na3VF6", "space_group": "P2_1/c", "share_of_atoms": 0.222, "formation_energy_eV_per_atom": -3.127, "structure_is_from": "the Materials Project"}, {"formula": "Na2VF5", "space_group": "P2_1/c", "share_of_atoms": 0.178, "formation_energy_eV_per_atom": -3.146, "structure_is_from": "the Materials Project"}], "energy_above_that_mixture_meV_per_atom": 14}, "structure": {"cell": {"a": 5.587, "c": 10.096}, "sites": [["Na", "2c", "1/3", "2/3", 0.25], ["Pb", "2b", 0, 0, 0], ["V", "2d", "2/3", "1/3", 0.25], ["F", "12i", 0.0422, 0.3811, 0.6415]], "relaxed_in": "r²SCAN+U (U = 1 eV on V)", "before_relaxation": {"source": "a calculated one from the Alexandria database", "space_group": "P-31c", "cell": {"a": 5.689, "c": 10.202}, "sites": [["Na", "2c", "1/3", "2/3", 0.25], ["Pb", "2b", 0, 0, 0], ["V", "2d", "2/3", "1/3", 0.25], ["F", "12i", 0.043, 0.38, 0.6405]]}}, "notes_on_the_results": {"notes": ["The lowest orders that were compared lie within 1 meV per magnetic atom of each other, so in this method the crystal would order only below about 10 K, if at all, unless other pairs of spins couple more strongly.", "Through its 6 F, Na shares edges with 3 V, and corners with 6 Pb. Through its 6 F, Pb shares corners with 6 Na and 6 V. Through its 6 F, V shares edges with 3 Na, and corners with 6 Pb.", "Another structure of this formula, one built by analogy with a form of NaSrVF₆, in space group P2_12_12_1, lies 12 meV per atom below the crystal. That structure has a formation energy of −2.974 eV per atom and 14.9 Å³ per atom, and is listed with 36 atoms in its primitive cell. On its own mesh of k-points, that structure's gap is 1.8 eV in r²SCAN+U (a full calculation may find another magnetic order, and a gap that differs by about 1 eV).", "The magnetic order is undecided, since the lowest states are too close to rank with confidence.", "The gap depends on the order: in r²SCAN+U and on the same k-points, another state, with opposed spins and no net moment, has a gap that is 0.13 eV wider.", "Occupations of the d shells' natural orbitals, out of 1 for each spin, with U = 1 eV on V: V, majority 0.99 × 2, 0.20 × 2, 0.11 and minority 0.18 × 2, 0.09, 0.07 × 2.", "The electrons with a U may settle in several states, and this is the lowest that a search found in this cell.", "The band gap is indirect, from a point near k = (0.66, −0.33, 0.21) to M. Both edges of the gap belong to the majority spin. The least direct gap within one spin lies at a point near k = (0.63, −0.3, 0.21). Here k is in the reciprocal axes of the conventional cell."]}, "run_times": {"relaxation_and_ground_state": ["The learned potential PET-OMat, first guess at the structure, which DFT may not use (18 atoms): 6 s on 4 vCPUs (AMD EPYC).", "r²SCAN+U single point, 6 runs (18 atoms): from 11 s (32 k-points, light settings) to 23 s (48 k-points, spin-polarised) on 4 vCPUs (Intel Xeon), summing to 1.8 min.", "r²SCAN+U single point, 6 runs (spin-polarised): from 10 s to 23 s (both of those: 18 atoms, 196 k-points) on 16 vCPUs (Intel Xeon), summing to 98 s.", "r²SCAN+U search for the lowest filling of the orbitals, 2 runs (18 atoms, 12 k-points, spin-polarised, light settings): 11 s to 2.4 min each on 4 vCPUs (Intel Xeon).", "r²SCAN+U relaxation (18 atoms, 48 k-points, spin-polarised, 8 steps): 19 s on 16 vCPUs (Intel Xeon).", "r²SCAN+U single point with band energies, 3 runs (18 atoms, 196 k-points, spin-polarised): from 20 s (bands at 21 k-points) to 26 s (bands at 19 k-points) on 16 vCPUs (Intel Xeon), summing to 70 s.", "r²SCAN+U single point with band energies (18 atoms, 32 k-points, bands at 13 k-points, spin-polarised): 33 s on 4 vCPUs (Intel Xeon).", "r²SCAN+U+SOC single point with band energies (18 atoms, 32 k-points, bands at 13 k-points): 19 s on 16 vCPUs (Intel Xeon).", "Together these used 75 vCPU-minutes."]}}